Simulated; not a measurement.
{"material": "Li(110) on ReB₂(11−20) (rhenium diboride structure)", "family": "metal films on borides", "design": {"metal": "Li(110)", "substrate": "ReB2(11-20)"}, "interface": "Li(110) on ReB₂(11−20) (rhenium diboride structure)", "metal_structure": "bcc", "model": "A clean film on a clean face, at 0 K. It is strained to a common cell with at least six of its atoms to a layer, and never to a smaller one or a multiple of that, even where the two lattices match, so it usually meets the face at many different sites. The work of adhesion is the work to part them, or twice the metal's surface energy if that is less. The contact angle follows from it by the Young–Dupré equation.", "method": "r²SCAN+rVV10 with PAW at 450 eV, in the DFT code. The learned potential PET-MAD searched for the face's reconstruction and the film's placing, and DFT relaxed the lowest that it found, with the ceramic's lower half held and the film's outer layers rigid. There is no dipole correction. Each material's crystal and surface energy, and an insulator's band edges, were calculated once beforehand, and aren't among this design's timed runs.", "check_against_measurements": {"summary": "The work of adhesion was compared with published wetting, mostly read at second hand (Samsonov 1973, Passerone 2006 and 2007, and others). Nearly all is of liquid drops, whose works were divided by 0.78, the median ratio of the liquids' measured tensions to the calculated surface energies. On 18 pairs, changes were 1.21 J/m² off, against 1.36 for predicting none. All 18 were calculated to wet fully, though 13 were measured at over 90°, perhaps on oxidised faces. Each value is then twice the metal's surface energy, whatever the substrate. With one disputed pair, Cu on TiB₂, the method is no better than predicting no change. The height is unchecked. Those pairs are all on TiB₂, ZrB₂ and HfB₂, so the other borides are unchecked, as are films of Sb, Bi and compounds.", "properties": {"work of adhesion": {"bar": "missed, with an error in a change of 1.21 J/m² where at most 0.45 was allowed, and 55% of signs right where 80% were needed", "least_change_taken_as_resolved": "1.3 J/m²"}}}, "caution": "Some of these results are doubtful; see the notes after them.", "work_of_adhesion_J_per_m2": 1.1, "work_to_part_J_per_m2": 3.04, "work_to_part_before_sides_relax_J_per_m2": 3.39, "work_to_part_by_PET_MAD_J_per_m2": 2.56, "given_back_as_sides_relax_J_per_m2": {"film": 0.28, "ceramic": 0.07}, "contact_angle_degrees": 0, "metal_surface_energy_J_per_m2": 0.55, "ceramic_surface_energy_mean_of_both_faces_J_per_m2": 4.25, "first_layer_above_highest_ceramic_atom_angstrom": 1.67, "first_layer_to_nearest_ceramic_atom": {"Li–Re": {"least_angstrom": 2.64, "mean_angstrom": 2.76, "film_atoms": 9, "film_atoms_near_the_least": 9, "near_means_within_angstrom": 0.35}, "Li–B": {"least_angstrom": 2.2, "mean_angstrom": 2.26, "film_atoms": 9, "film_atoms_near_the_least": 9, "near_means_within_angstrom": 0.35}}, "in_the_top_angstrom_of_a_cell_of_the_bare_face": "4 B and 2 Re", "area_angstrom2": 74.8, "film_principal_strains": [0.0119, -0.037], "angle_as_laid_between_film_shortest_in_plane_bond_and_face_shortest_repeat_degrees": 16.6, "k_mesh": [3, 3, 1], "crystals": ["ReB₂ is indexed in P63/mmc, with a = 2.897 Å, c = 7.457 Å, as DFT relaxed it. It started from the Crystallography Open Database's entry 2310090, which PET-MAD relaxed first."], "structure_relaxed_by_PET_MAD": {"cell_angstrom": [[5.018, 7.457, 0.0], [-5.018, 7.457, 0.0], [0.0, 0.0, 27.392]], "elements": ["Re", "Re", "B", "B", "B", "B", "Re", "Re", "B", "B", "B", "B", "Re", "Re", "B", "B", "B", "B", "Re", "Re", "B", "B", "B", "B", "Re", "Re", "Re", "Re", "B", "B", "B", "B", "B", "B", "B", "B", "Re", "Re", "Re", "Re", "B", "B", "B", "B", "B", "B", "B", "B", "Re", "Re", "Re", "Re", "B", "B", "B", "B", "B", "B", "B", "B", "Re", "Re", "B", "B", "B", "B", "Re", "Re", "B", "B", "B", "B", "Li", "Li", "Li", "Li", "Li", "Li", "Li", "Li", "Li", "Li", "Li", "Li", "Li", "Li", "Li", "Li", "Li", "Li", "Li", "Li", "Li", "Li", "Li", "Li", "Li", "Li", "Li", "Li", "Li", "Li", "Li", "Li", "Li", "Li", "Li", "Li"], "positions_angstrom": [[0.723, 1.864, 5.593], [0.723, 9.321, 5.593], [0.785, 4.031, 5.5], [0.785, 11.488, 5.5], [0.784, 7.153, 5.502], [-4.234, 7.153, 5.502], [-0.725, 13.05, 5.593], [-0.725, 5.593, 5.593], [-0.785, 10.882, 5.503], [-0.785, 3.425, 5.503], [-0.786, 7.759, 5.501], [4.232, 7.759, 5.501], [-1.678, 9.321, 6.836], [3.34, 9.321, 6.836], [-1.697, 11.545, 6.856], [-1.697, 4.088, 6.856], [3.321, 7.097, 6.856], [-1.697, 7.097, 6.856], [1.677, 5.592, 6.836], [-3.342, 5.592, 6.836], [1.696, 3.369, 6.855], [1.696, 10.826, 6.855], [-3.322, 7.816, 6.855], [1.696, 7.816, 6.855], [-0.836, 13.05, 8.323], [-0.836, 5.593, 8.323], [0.836, 1.864, 8.323], [0.836, 9.321, 8.323], [-0.836, 10.827, 8.323], [-0.836, 3.37, 8.323], [0.836, 4.087, 8.323], [0.836, 11.544, 8.323], [0.836, 7.098, 8.323], [-4.182, 7.098, 8.323], [-0.836, 7.815, 8.323], [4.182, 7.815, 8.323], [1.684, 5.59, 9.759], [-3.336, 5.593, 9.738], [-1.68, 9.318, 9.755], [3.334, 9.322, 9.771], [1.672, 3.372, 9.768], [1.674, 10.83, 9.768], [-1.674, 11.539, 9.769], [-1.67, 4.085, 9.769], [3.343, 7.103, 9.771], [-1.67, 7.099, 9.764], [-3.347, 7.816, 9.76], [1.673, 7.811, 9.772], [-0.81, 13.049, 11.228], [-0.805, 5.588, 11.245], [0.817, 1.866, 11.24], [0.82, 9.317, 11.236], [-0.83, 10.816, 11.215], [-0.849, 3.36, 11.242], [0.848, 4.088, 11.233], [0.83, 11.544, 11.205], [0.861, 7.086, 11.238], [-4.198, 7.107, 11.188], [-0.818, 7.814, 11.208], [4.16, 7.832, 11.242], [-1.732, 9.292, 12.593], [3.218, 9.344, 12.641], [-1.671, 11.481, 12.598], [-1.772, 4.06, 12.568], [3.329, 7.149, 12.626], [-1.729, 7.141, 12.547], [1.806, 5.565, 12.601], [-3.266, 5.622, 12.537], [1.777, 3.391, 12.57], [1.674, 10.895, 12.605], [-3.284, 7.776, 12.532], [1.708, 7.753, 12.641], [2.603, 18.408, 14.705], [2.408, 14.821, 14.673], [4.809, 14.017, 14.024], [-0.434, 12.865, 14.047], [2.38, 11.654, 14.692], [0.001, 18.654, 13.806], [0.607, 9.424, 14.059], [0.234, 15.888, 14.017], [2.499, 22.173, 14.724], [2.943, 19.655, 17.167], [1.264, 16.97, 17.053], [3.969, 16.242, 16.561], [-0.27, 14.414, 16.901], [2.48, 13.57, 17.156], [5.133, 12.533, 16.669], [0.665, 11.114, 17.017], [3.453, 9.696, 16.175], [1.491, 7.721, 17.236], [3.452, 17.746, 19.436], [1.779, 15.26, 19.436], [4.567, 14.432, 19.436], [0.106, 12.775, 19.436], [2.894, 11.946, 19.436], [0.664, 18.575, 19.436], [1.222, 9.461, 19.436], [-1.009, 16.089, 19.436], [2.337, 21.06, 19.436], [2.894, 19.403, 21.892], [1.222, 16.918, 21.892], [4.01, 16.089, 21.892], [-0.451, 14.432, 21.892], [2.337, 13.603, 21.892], [5.125, 12.775, 21.892], [0.664, 11.118, 21.892], [3.452, 10.289, 21.892], [1.779, 7.804, 21.892]]}, "structure_relaxed_by_DFT": {"cell_angstrom": [[5.018, 7.457, 0.0], [-5.018, 7.457, 0.0], [0.0, 0.0, 27.392]], "elements": ["Re", "Re", "B", "B", "B", "B", "Re", "Re", "B", "B", "B", "B", "Re", "Re", "B", "B", "B", "B", "Re", "Re", "B", "B", "B", "B", "Re", "Re", "Re", "Re", "B", "B", "B", "B", "B", "B", "B", "B", "Re", "Re", "Re", "Re", "B", "B", "B", "B", "B", "B", "B", "B", "Re", "Re", "Re", "Re", "B", "B", "B", "B", "B", "B", "B", "B", "Re", "Re", "B", "B", "B", "B", "Re", "Re", "B", "B", "B", "B", "Li", "Li", "Li", "Li", "Li", "Li", "Li", "Li", "Li", "Li", "Li", "Li", "Li", "Li", "Li", "Li", "Li", "Li", "Li", "Li", "Li", "Li", "Li", "Li", "Li", "Li", "Li", "Li", "Li", "Li", "Li", "Li", "Li", "Li", "Li", "Li"], "positions_angstrom": [[0.723, 1.864, 5.593], [0.723, 9.321, 5.593], [0.785, 4.031, 5.5], [0.785, 11.488, 5.5], [0.784, 7.153, 5.502], [-4.234, 7.153, 5.502], [-0.725, 13.05, 5.593], [-0.725, 5.593, 5.593], [-0.785, 10.882, 5.503], [-0.785, 3.425, 5.503], [-0.786, 7.759, 5.501], [4.232, 7.759, 5.501], [-1.678, 9.321, 6.836], [3.34, 9.321, 6.836], [-1.697, 11.545, 6.856], [-1.697, 4.088, 6.856], [3.321, 7.097, 6.856], [-1.697, 7.097, 6.856], [1.677, 5.592, 6.836], [-3.342, 5.592, 6.836], [1.696, 3.369, 6.855], [1.696, 10.826, 6.855], [-3.322, 7.816, 6.855], [1.696, 7.816, 6.855], [-0.836, 13.05, 8.323], [-0.836, 5.593, 8.323], [0.836, 1.864, 8.323], [0.836, 9.321, 8.323], [-0.836, 10.827, 8.323], [-0.836, 3.37, 8.323], [0.836, 4.087, 8.323], [0.836, 11.544, 8.323], [0.836, 7.098, 8.323], [-4.182, 7.098, 8.323], [-0.836, 7.815, 8.323], [4.182, 7.815, 8.323], [1.675, 5.593, 9.752], [-3.345, 5.593, 9.74], [-1.672, 9.32, 9.748], [3.343, 9.321, 9.755], [1.672, 3.374, 9.763], [1.671, 10.828, 9.762], [-1.671, 11.541, 9.763], [-1.672, 4.082, 9.763], [3.346, 7.105, 9.767], [-1.67, 7.1, 9.76], [-3.346, 7.815, 9.758], [1.672, 7.81, 9.768], [-0.815, 13.054, 11.223], [-0.814, 5.587, 11.234], [0.817, 1.87, 11.233], [0.818, 9.316, 11.23], [-0.819, 10.808, 11.213], [-0.829, 3.352, 11.226], [0.83, 4.101, 11.222], [0.82, 11.559, 11.207], [0.841, 7.074, 11.234], [-4.209, 7.095, 11.193], [-0.809, 7.823, 11.204], [4.18, 7.843, 11.235], [-1.76, 9.296, 12.559], [3.196, 9.344, 12.589], [-1.668, 11.469, 12.603], [-1.756, 4.047, 12.557], [3.335, 7.162, 12.626], [-1.722, 7.152, 12.55], [1.82, 5.568, 12.573], [-3.255, 5.62, 12.532], [1.755, 3.409, 12.561], [1.663, 10.908, 12.611], [-3.302, 7.762, 12.545], [1.689, 7.743, 12.637], [2.588, 18.405, 14.682], [2.435, 14.864, 14.654], [4.836, 14.052, 14.023], [-0.451, 12.82, 14.067], [2.411, 11.56, 14.669], [0.002, 18.639, 13.86], [0.548, 9.472, 14.068], [0.19, 15.853, 14.016], [2.525, 22.249, 14.697], [2.935, 19.653, 17.11], [1.284, 16.962, 17.035], [3.974, 16.237, 16.611], [-0.254, 14.403, 16.906], [2.482, 13.543, 17.105], [5.132, 12.522, 16.707], [0.673, 11.114, 16.983], [3.451, 9.738, 16.451], [1.497, 7.668, 17.196], [3.454, 17.747, 19.401], [1.782, 15.262, 19.401], [4.57, 14.433, 19.401], [0.109, 12.776, 19.401], [2.897, 11.947, 19.401], [0.667, 18.576, 19.401], [1.224, 9.462, 19.401], [-1.006, 16.09, 19.401], [2.339, 21.061, 19.401], [2.897, 19.404, 21.858], [1.224, 16.919, 21.858], [4.012, 16.09, 21.858], [-0.448, 14.433, 21.858], [2.339, 13.604, 21.858], [5.127, 12.776, 21.858], [0.667, 11.119, 21.858], [3.454, 10.29, 21.858], [1.782, 7.805, 21.858]]}, "work_of_adhesion_is_capped": "The calculated work to part is larger than the metal's own work of cohesion, so the work of adhesion is the latter. The work to part is the interface's, and a margin of under about 0.1 J/m² doesn't settle which would break first.", "notes_on_the_results": {"warnings": ["The first layer's atoms have moved sideways against one another by 0.8 Å in rms, so that layer has turned or rearranged under the rest of the film, and the results are for that structure. In PET-MAD this placing takes 2.56 J/m² to part, against a median of 2.56 for all 16."]}, "run_times": ["search of a film's placings with PET-MAD (108 atoms): 173 s on 16 vCPUs (AMD EPYC).", "r²SCAN+rVV10 relaxation of a slab, 5 runs (36 to 108 atoms): 24 to 250 s each on 16 vCPUs (AMD EPYC, Intel Xeon)."]}